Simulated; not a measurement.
{"formula": "V3Si", "space_group": "Pm-3n", "property": "dilute substitutional solute", "of": {"solute": "Ba"}, "method": {"name": "r²SCAN supercell, relaxed in a fixed cell and corrected for its strain", "program": "dft", "known_error": "In pure non-magnetic metals, plain r²SCAN missed 22 measured heats of solution by 0.13 eV on average and up to 0.5, 32 changes of volume by 0.6 Å³ and up to 3.8, with transition metals' the worst, and 18 bindings with a vacancy by 0.07 eV and up to 0.2, and all three heats at saturation were 0.3 to 0.7 eV too high; no compound was checked; no magnet was checked in this functional."}, "notes": ["One atom of Ba took the place of one of Si or V in a ferromagnetic supercell of 64 atoms that repeats every 9.4 Å, and the atoms were relaxed in the fixed cell. Each of two unlike sites was calculated."], "caution": "Some of these results are doubtful; see the notes after them.", "values": {"replaces": "Si", "heat_of_solution_from_its_element_eV": 4.82, "chemical_potential_of_the_replaced_atom_for_that_heat_from_its_element_eV": -1.87, "heat_of_solution_at_saturation_eV": 4.82, "change_of_volume_Å3_per_solute_atom": 8.8}, "structure": {"cell": {"a": 4.677}, "sites": [["V", "6c", 0.25, 0, 0.5], ["Si", "2a", 0, 0, 0]], "relaxed_in": "r²SCAN", "starting_structure": "a measured one from the Crystallography Open Database"}, "ground_state": {"method": "r²SCAN", "program": "dft", "energy_above_hull_meV_per_atom": 0, "magnetic_order": "ferromagnetic", "kind_of_order_is_decided_in_this_method": false}, "notes_on_the_results": {"notes": ["Its heat of solution on Si is 4.82 eV, counted from bcc Ba (space group Im-3m). That is for the growth of the host that favours the solute most, with a chemical potential, counted from the element at 0 K, of −1.87 eV for Si, in equilibrium with solid V₁₃Si₃ from our own calculations. The heat would be 6.53 eV on V, in the growth that favours each. So those differences needn't be site preferences. The Ba prefers the site of Si to that of V by 1.94 eV where the host is grown poorest in Si, and the site of Si to that of V by 1.02 eV where it is poorest in V. None of the compounds of Ba that were calculated would form first in that growth, so the heat at saturation is the same. The higher the heat at saturation, the less dissolves.", "With the Ba on Si, relaxing moves the nearest atoms: 12 V by 0.11 Å outwards. The Ba stays on the site, and as nearest neighbours has 12 V at 2.73 Å. By the cell's stress and the host's bulk modulus, each atom of Ba would swell the crystal by 8.8 Å³, or 69% of a mean atom's volume. For the fixed cell's strain, 0.04 eV has been taken off its energy there. For a large misfit, larger cells changed the heats by up to 0.2 eV in our three tests, and may change them by more. The Ba has next to no moment. It changes the crystal's net moment by −8.83 μB. The supercell loses most of its net moment, so a lone defect's effect on the moment may be very different.", "On V the Ba would change the volume by +15.3 Å³, and has 6 V at 2.48 to 2.83 Å and 4 Si at 2.71 to 2.99 Å.", "No site between the atoms was calculated. Each cell was relaxed again after the Ba had been pushed 0.3 Å off its place, so that no symmetry could hold it. That lowered the cell's energy by 0.08 eV for the lone Ba on V, and the results above are for that form. A lower form may still have been missed. Zero-point motion and the entropy of vibrations are left out.", "The remaining notes are on the crystal's structure and ground state.", "The magnetic order is undecided, since the lowest states are too close to rank with confidence. DFT often gives a metal weak moments that the real one lacks, so this one's may not be real."]}, "run_times": {"this_property": ["Choice of a supercell: 6 s on 16 vCPUs (AMD EPYC).", "r²SCAN single point (8 atoms, 2,048 k-points, spin-polarised): 15 s on 4 vCPUs (AMD EPYC).", "r²SCAN single point, 2 runs (8 atoms, 2,048 k-points, spin-polarised): 19 to 21 s each on 4 vCPUs (AMD EPYC).", "r²SCAN single point, 2 runs (64 atoms, 256 k-points): 79 s and 6.7 min (spin-polarised) on 16 vCPUs (AMD EPYC).", "r²SCAN single point (64 atoms, 256 k-points, spin-polarised): 11 min on 32 vCPUs (AMD EPYC).", "r²SCAN relaxation in a fixed cell, 9 runs (64 atoms, 3×3×3 k-mesh): from 30 s (spin-polarised, 4 steps) to 9.9 min (spin-polarised, 7 steps) on 16 vCPUs (AMD EPYC), summing to 29 min.", "Together these used 16 vCPU-hours.", "Its runs, timed or not, include those on the perfect crystal, but not any shared ones behind its elements' energies and its competing phases."]}}